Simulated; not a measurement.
{"formula": "Pb3O4", "space_group": "P4_2/mbc", "property": "surface energy and band edges", "of": {"face": "(1 0 0)", "termination": "Pb (out of PbO2), with 2 O (out of PbO2) at 1.47 Å and Pb at 1.70 Å beneath it as cut"}, "method": {"name": "r²SCAN on a slab, with HSE06 for the band edges that are marked so", "program": "dft", "known_error": "In our tests on ten faces, ionisation energies were on average 0.4 eV off in HSE06 and 0.8 in r²SCAN, and up to 1.1 and 1.7 too low (MgO), and seven faces' affinities 0.3 and 0.4 eV off on average, and up to 0.9 and 1.2; the surface energy is untested."}, "notes": ["The cut isn't flat, but goes round some atoms.", "The cut breaks 6.8 Pb–O (2.33 Å) bonds per nm², for the two new faces together.", "The slab is bare and stoichiometric. A learned potential (PET-OMat) chose its cut and starting positions, from which r²SCAN relaxed it, with its middle held. A reconstruction may have been missed.", "The remaining notes are on the crystal's structure and ground state.", "The gap in r²SCAN is typically 20 to 30% too narrow, by our tests."], "structure": {"cell": {"a": 8.902, "c": 6.631}, "sites": [["Pb", "4d", 0, 0.5, 0.25], ["Pb", "8h", 0.1453, 0.1641, 0], ["O", "8g", 0.3289, 0.8289, 0.25], ["O", "8h", 0.0945, 0.6342, 0]], "relaxed_in": "r²SCAN", "starting_structure": "a measured one from the Crystallography Open Database", "slab": {"atoms": 84, "thickness_A": 26.7, "surface_cell": {"a": 6.63, "b": 8.9, "gamma": 90.0}}}, "values": {"surface_energy_J_per_m2": 0.33, "ionisation_energy_eV": 4.92, "electron_affinity_eV": 3.4, "ionisation_energy_hse06_eV": 5.24, "electron_affinity_hse06_eV": 3.15, "gap_at_face_eV": 1.52, "tensile_surface_stress_averaged_over_directions_N_per_m": 0.0, "outer_atoms_move_out_from_slab_middle_A": {"Pb": -0.16}}, "ground_state": {"method": "r²SCAN", "program": "dft", "energy_above_hull_meV_per_atom": 0, "magnetic_order": "none"}, "notes_on_the_results": {"notes": ["The values leave out spin–orbit coupling, which takes the crystal's gap from 1.52 to 1.48 eV, and can move both band edges."]}, "run_times": {"this_property": ["The learned potential PET-OMat, first guess at the structure, which DFT may not use (28 atoms): 16 s on 4 vCPUs (AMD EPYC).", "The learned potential PET-OMat, screening and relaxations of candidate slabs, 3 runs (at most 128 atoms): from 1.7 min (1 face) to 12 min (12 faces) on 16 vCPUs, summing to 17 min.", "r²SCAN relaxation in a fixed cell, 5 runs (cell with vacuum): from 38 s (56 atoms, 6 k-points, 7 steps) to 57 s (84 atoms, 3 k-points, 6 steps) on 16 vCPUs (AMD EPYC), summing to 4.1 min.", "r²SCAN single point, 6 runs (cell with vacuum): from 23 s (56 atoms, 8 k-points) to 4.1 min (140 atoms, 8 k-points) on 16 vCPUs (AMD EPYC), summing to 8.7 min.", "r²SCAN single point, 5 runs: from 18 s (28 atoms, 36 k-points) to 56 s (56 atoms, 4 k-points, cell with vacuum) on 4 vCPUs (AMD EPYC), summing to 3.0 min.", "r²SCAN single point with band energies, 2 runs (84 atoms, cell with vacuum): 81 s (8 k-points, bands at 14 k-points) and 2.1 min (12 k-points, bands at 16 k-points) on 16 vCPUs (AMD EPYC).", "r²SCAN single point with band energies (28 atoms, 16 k-points, bands at 1 k-point): 17 s on 4 vCPUs (AMD EPYC).", "HSE06 single point (28 atoms, 16 k-points): 19 s on 16 vCPUs (AMD EPYC).", "HSE06 single point, 2 runs (56 atoms, cell with vacuum): 13 min (2 k-points) and 18 min (4 k-points) on 16 vCPUs (AMD EPYC).", "Together these used 18 vCPU-hours.", "These runs were for 3 cuts of its faces together."]}}